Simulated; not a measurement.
{"formula": "LaTi2Al20", "space_group": "Fd-3m", "property": "relaxed structure and ground state", "method": {"name": "r²SCAN", "program": "VASP 6.6.1", "in_general": "The crystal is relaxed with density functional theory in VASP, a plane-wave PAW code, using r²SCAN, a meta-GGA functional, with spin. DFT starts from a learned potential's guess (PET-MAD or PET-OMat) where that lies near the starting structure, and from the starting structure too where the guess goes far. A few collinear magnetic orders are tried wherever a moment survives, and the relaxation keeps the starting symmetry unless such an order lowers it. All this is at 0 K, for perfectly ordered crystals, without zero-point energy, spin–orbit coupling, a Hubbard U or long-range dispersion forces. VASP gives the energies, forces and stresses, and our own optimiser moves the atoms and the cell, with the stress corrected for the finite cutoff."}, "structure": {"origin_choice": 2, "cell": {"a": 14.64}, "sites": [["La", "8a", 0.125, 0.125, 0.125], ["Ti", "16d", 0.5, 0.5, 0.5], ["Al", "16c", 0, 0, 0], ["Al", "48f", 0.4873, 0.125, 0.125], ["Al", "96g", 0.0589, 0.0589, 0.3262]], "relaxed_in": "r²SCAN", "starting_structure": "a measured one from the Crystallography Open Database", "before_relaxation": {"space_group": "Fd-3m", "origin_choice": 2, "cell": {"a": 14.771}, "sites": [["La", "8a", 0.125, 0.125, 0.125], ["Ti", "16d", 0.5, 0.5, 0.5], ["Al", "16c", 0, 0, 0], ["Al", "48f", 0.4871, 0.125, 0.125], ["Al", "96g", 0.0591, 0.0591, 0.3256]]}}, "values": {"volume_Å3_per_atom": 17.05, "density_g_per_cm3": 3.28, "formation_energy_eV_per_atom": -0.248, "cohesive_energy_eV_per_atom": 3.96, "band_gap_eV": 0.0, "magnetic_order": "none"}, "measured": ["Measured at 298 K: a = 14.771 Å (Kangas et al., Journal of Solid State Chemistry, 2012; COD 1562862). The relaxed volume is 2.6% smaller. In the measured cell, the relaxed fractional coordinates put every atom within 0.01 Å of its measured place."], "notes_on_the_results": {"notes": ["Relaxed LaTi₂Al₂₀: space group Fd-3m, 46 atoms in the primitive cell, 17.05 Å³ per atom, 3.28 g/cm³", "Neighbours: La has 16 Al (4 at 3.17 and 12 at 3.25 Å). Ti has 12 Al (6 at 2.59 and 6 at 2.82 Å) [icosahedron]. Al1 has 12 Al at 3.13 Å and 2 La at 3.17 Å. Al2 has 2 Ti at 2.59 Å and 10 Al (2 at 2.73, 4 at 2.85 and 4 at 2.87 Å). Al3 has 10 Al at 2.73 to 3.13 Å, 1 Ti at 2.82 Å and 1 La at 3.25 Å.", "Formation energy: −0.248 eV per atom, from double hcp La (space group P6_3/mmc), ω-Ti (space group P6/mmm, lower in r²SCAN than its usual form) and fcc Al (space group Fm-3m).", "Magnetism: no moments survive from a start with parallel spins.", "Band gap (r²SCAN): none, so it is a metal. The density of states at the Fermi level, averaged over about 0.1 eV, is 0.34 per eV per atom."]}, "run_times": {"this_calculation": ["The learned potential PET-MAD, first guess at the structure, which DFT may not use (46 atoms): 7 s on 4 vCPUs (AMD EPYC).", "VASP, r²SCAN single point (46 atoms, 2×2×2 k-mesh, spin-polarised, light settings): 14 min on 4 vCPUs (Intel Xeon).", "VASP, r²SCAN single point (46 atoms, 4×4×4 k-mesh): 9.8 min on 16 vCPUs (AMD EPYC).", "The learned potential PET-OMat, finite-difference Hessian to precondition DFT's relaxation, 2 runs (46 atoms): 8 to 13 s each on 4 vCPUs.", "VASP, r²SCAN relaxation, 2 runs (46 atoms, 2 steps): 11 min (3×3×3 k-mesh) and 17 min (4×4×4 k-mesh) on 16 vCPUs (AMD EPYC).", "VASP, r²SCAN single point with band energies (46 atoms, 4×4×4 k-mesh, bands at 22 k-points): 24 min on 16 vCPUs (AMD EPYC).", "Together these used 18 vCPU-hours."]}}